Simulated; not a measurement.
{"material": "amorphous Y₅₈Ta₄₂ oxide", "family": "amorphous high-κ oxides", "design": {"base": "Ta", "second": "Y", "second_percent": 58, "third": null, "third_percent": 0, "fourth": null, "fourth_percent": 0, "nitrogen": 0}, "nominal_atomic_percent": {"O": 65.75, "Ta": 14.38, "Y": 19.86}, "method": "One cell of this glass, which learned potentials quenched from the melt and DFT then relaxed. One cell's values scatter about the glass's. Springs kept the hot anions from pairing. So fast a quench leaves more disorder than a real glass has, and the composition may really crystallise or unmix. VASP then calculated the cells in r²SCAN+rVV10 at one k-point, without spin. A cell counts as relaxed if no force is over 0.15 eV/Å. A learned potential proposes how the ions follow a strain or a field, and directions in which it slides are pinned. That can leave one cell's modulus a fifth too high. The moduli are Voigt's averages, an upper bound. Neighbours are counted within 1.32 times the cation's usual distance to its three nearest anions, and their means are over the cations. The mean bond length averages each kind of bond's median. The formation energy is from the elements' crystals and molecules, whose runs had their own cutoff and k-meshes, with no correction. The electrons' responses are plain r²SCAN's. The spectrum is of independent electrons on a finer mesh, with the empty bands raised by HSE06's shift. Tauc's line is fitted where α is 30,000 to 200,000 per cm, and no gap is given where it ends well below the cells' lowest transitions. The index is at 633 nm, from ε∞ in a finite field, with that spectrum's dispersion.", "check_against_measurements": {"summary": "Against measurements on dense films and bulk glasses of oxides and oxynitrides, this method's mean error, and its root-mean-square error in a change, were: density 1% low and 5% (45 cases); Young's modulus 18% low and 21% (29 cases); index 1% high and 3% (34 cases); dielectric constant κ 3% low and 37% (76 cases); Tauc gap 13% low and 23% (31 cases, and 1 with no value). Over amorphous materials of all sorts, they were 1% high and 2% for 50 bond lengths, and 1% high and 13% for 53 coordination numbers. No formation energy or thermal conductivity was compared.", "properties": {"density": {"bar": "met", "least_change_taken_as_resolved": "12%"}, "Young's modulus": {"bar": "missed, with an error in a change of 21% (23% among films), against a bar of 11% and 64% for predicting no change", "least_change_taken_as_resolved": "26%"}, "refractive index": {"bar": "missed, with an error in a change of 4.1% among films, against a bar of 3.5% and 19% for predicting no change", "least_change_taken_as_resolved": "7%"}, "dielectric constant κ": {"bar": "missed, with an error in a change of 37% (45% among films), against a bar of 15% and 90% for predicting no change", "least_change_taken_as_resolved": "57%"}, "Tauc gap": {"bar": "missed, with an error in a change of 23%, against a bar of 9% and 39% for predicting no change", "least_change_taken_as_resolved": "26%"}, "mean bond length": {"bar": "missed, with an error in a change of 2.7% among films, against a bar of 2% and 22% for predicting no change", "least_change_taken_as_resolved": "4%"}, "mean coordination number": {"bar": "missed, with an error in a change of 13% (15% among films), against a bar of 10% and 69% for predicting no change", "least_change_taken_as_resolved": "17%"}}}, "atoms_in_the_cell": {"O": 65, "Ta": 14, "Y": 20}, "density_g_per_cm3": 6.618, "youngs_modulus_gpa": 109.603, "mean_coordination": 6.324, "mean_bond_length_angstrom": 2.193, "formation_energy_ev_per_atom": -3.535, "static_dielectric_constant": 19.575, "refractive_index": 2.041, "tauc_gap_ev": 5.129, "bulk_modulus_gpa": 107.678, "shear_modulus_gpa": 41.193, "electronic_dielectric_constant": 4.031, "hse06_gap_between_levels_at_gamma_ev": 4.968, "failures": [], "structure_from_the_learned_potential": {"cubic_cell_side_angstrom": 11.051, "positions_angstrom": {"O": [[6.75, 3.853, 0.965], [10.85, 4.129, 5.643], [2.698, 3.144, 10.723], [1.327, 3.117, 7.379], [0.119, 1.453, 4.923], [3.41, 8.024, 1.501], [1.472, 1.263, 2.112], [8.773, 2.01, 6.161], [6.592, 3.116, 4.025], [7.069, 10.882, 4.649], [0.326, 9.23, 8.589], [3.488, 7.653, 6.21], [2.925, 1.385, 6.086], [9.199, 6.122, 8.453], [7.001, 9.16, 6.914], [1.468, 9.724, 2.823], [5.209, 9.908, 9.963], [7.276, 8.184, 4.41], [9.454, 9.626, 3.975], [8.088, 1.825, 2.076], [2.517, 6.112, 3.415], [2.483, 5.191, 6.579], [3.151, 8.374, 8.682], [0.729, 7.229, 6.476], [7.877, 10.766, 0.182], [0.256, 4.281, 9.816], [0.004, 6.927, 3.438], [1.032, 6.485, 0.593], [1.117, 4.012, 1.554], [6.1, 9.3, 2.147], [8.201, 9.06, 9.07], [8.284, 8.159, 1.654], [9.213, 5.757, 0.207], [4.428, 4.465, 2.358], [3.906, 1.056, 3.502], [2.657, 10.331, 0.328], [9.575, 3.918, 2.812], [5.11, 6.944, 3.698], [7.406, 3.938, 9.383], [4.838, 10.535, 6.687], [3.517, 5.726, 0.204], [0.19, 0.789, 10.762], [1.803, 6.124, 9.111], [9.326, 2.929, 10.914], [9.188, 7.904, 6.465], [6.773, 6.972, 9.498], [7.392, 4.347, 6.554], [10.193, 0.089, 1.977], [9.675, 3.541, 8.048], [0.176, 9.023, 0.348], [4.576, 1.025, 1.021], [4.559, 5.648, 8.531], [8.156, 1.199, 8.876], [6.43, 6.777, 6.662], [3.589, 9.504, 4.326], [1.179, 9.789, 5.84], [5.883, 6.773, 1.125], [4.541, 3.547, 5.743], [7.405, 5.604, 3.244], [6.294, 1.784, 7.093], [5.485, 1.48, 9.623], [10.957, 1.049, 7.928], [9.527, 10.345, 6.746], [2.157, 3.31, 4.149], [2.843, 0.605, 8.998]], "Ta": [[3.943, 6.273, 2.229], [7.744, 7.421, 7.876], [0.802, 10.607, 1.246], [2.702, 3.317, 5.923], [7.759, 2.882, 7.557], [7.658, 3.667, 2.61], [1.753, 4.858, 10.962], [3.187, 6.585, 7.811], [6.871, 7.406, 2.721], [10.885, 8.869, 6.875], [8.334, 9.638, 5.404], [4.174, 0.376, 10.356], [10.6, 2.27, 6.452], [9.25, 4.55, 9.884]], "Y": [[5.3, 1.341, 5.192], [8.105, 10.641, 2.43], [0.202, 5.264, 7.484], [4.039, 10.053, 2.288], [5.286, 8.622, 5.511], [7.315, 1.888, 10.896], [3.255, 2.643, 2.053], [1.881, 0.424, 4.261], [9.736, 10.766, 9.366], [6.483, 10.904, 8.187], [1.237, 2.086, 9.32], [10.468, 2.27, 1.598], [6.02, 5.085, 5.152], [2.196, 8.107, 10.664], [10.309, 7.312, 1.488], [2.866, 10.201, 7.34], [5.695, 5.301, 10.43], [0.456, 4.842, 3.661], [1.855, 7.991, 4.42], [6.92, 8.749, 10.898]]}}, "structure_relaxed_by_dft": {"cubic_cell_side_angstrom": 11.032, "positions_angstrom": {"O": [[6.741, 3.849, 0.957], [10.839, 4.111, 5.635], [2.693, 3.132, 10.705], [1.327, 3.109, 7.371], [0.111, 1.448, 4.886], [3.412, 8.016, 1.468], [1.47, 1.259, 2.106], [8.753, 1.989, 6.147], [6.565, 3.103, 4.034], [7.036, 10.851, 4.651], [0.349, 9.215, 8.588], [3.479, 7.622, 6.16], [2.919, 1.371, 6.072], [9.179, 6.098, 8.434], [6.99, 9.137, 6.912], [1.476, 9.695, 2.81], [5.2, 9.908, 9.942], [7.285, 8.16, 4.414], [9.457, 9.611, 3.979], [8.068, 1.814, 2.079], [2.517, 6.108, 3.398], [2.462, 5.18, 6.553], [3.153, 8.366, 8.641], [0.74, 7.215, 6.486], [7.863, 10.742, 0.17], [0.249, 4.3, 9.79], [0.008, 6.917, 3.464], [1.054, 6.481, 0.624], [1.108, 4.0, 1.548], [6.089, 9.275, 2.151], [8.195, 9.027, 9.056], [8.277, 8.156, 1.648], [9.214, 5.763, 0.208], [4.434, 4.456, 2.36], [3.901, 1.062, 3.486], [2.647, 10.33, 0.313], [9.55, 3.915, 2.822], [5.102, 6.95, 3.685], [7.395, 3.918, 9.362], [4.832, 10.519, 6.692], [3.522, 5.71, 0.204], [0.183, 0.783, 10.744], [1.812, 6.116, 9.105], [9.319, 2.923, 10.908], [9.174, 7.879, 6.454], [6.749, 6.951, 9.478], [7.395, 4.347, 6.534], [10.167, 0.078, 1.975], [9.668, 3.511, 8.037], [0.161, 9.006, 0.335], [4.584, 1.026, 1.027], [4.546, 5.631, 8.503], [8.146, 1.198, 8.861], [6.403, 6.768, 6.649], [3.583, 9.523, 4.328], [1.166, 9.778, 5.827], [5.874, 6.744, 1.127], [4.532, 3.542, 5.756], [7.393, 5.592, 3.236], [6.278, 1.784, 7.087], [5.477, 1.505, 9.602], [10.955, 1.029, 7.9], [9.502, 10.318, 6.761], [2.167, 3.308, 4.128], [2.827, 0.623, 8.976]], "Ta": [[3.941, 6.265, 2.203], [7.734, 7.402, 7.863], [0.8, 10.588, 1.236], [2.692, 3.311, 5.911], [7.745, 2.878, 7.55], [7.633, 3.657, 2.619], [1.751, 4.855, 10.944], [3.18, 6.581, 7.779], [6.861, 7.399, 2.718], [10.867, 8.859, 6.874], [8.316, 9.618, 5.398], [4.163, 0.399, 10.335], [10.582, 2.255, 6.431], [9.239, 4.539, 9.871]], "Y": [[5.278, 1.337, 5.19], [8.089, 10.618, 2.426], [0.192, 5.254, 7.47], [4.03, 10.04, 2.273], [5.274, 8.62, 5.494], [7.303, 1.887, 10.887], [3.254, 2.64, 2.049], [1.883, 0.419, 4.246], [9.715, 10.734, 9.364], [6.472, 10.886, 8.181], [1.212, 2.09, 9.312], [10.441, 2.254, 1.629], [6.001, 5.084, 5.151], [2.173, 8.104, 10.614], [10.3, 7.311, 1.512], [2.847, 10.221, 7.317], [5.685, 5.274, 10.405], [0.459, 4.833, 3.654], [1.852, 7.975, 4.414], [6.902, 8.72, 10.88]]}}, "run_times": ["melt and quench on the learned potential PET-MAD-S 1.6 (with VASP's single points, to correct its pressure), 6 runs (99 to 100 atoms): 2,958 to 6,740 s each on 4 vCPUs (AMD EPYC, Intel Xeon).", "r²SCAN+rVV10 relaxation in VASP, 6 runs (99 to 100 atoms): 311 to 1,759 s each on 16 vCPUs (AMD EPYC, Intel Xeon).", "r²SCAN response to a field in VASP, 4 runs (99 to 100 atoms): 2,171 to 2,618 s each on 16 vCPUs (AMD EPYC).", "r²SCAN+rVV10 force constants in VASP, 4 runs (99 to 100 atoms): 474 to 884 s each on 16 vCPUs (AMD EPYC, Intel Xeon).", "r²SCAN+rVV10 elastic constants in VASP, 6 runs (99 to 100 atoms): 927 to 1,880 s each on 16 vCPUs (AMD EPYC, Intel Xeon).", "HSE06 levels in VASP, 4 runs (99 to 100 atoms): 253 to 448 s each on 16 vCPUs (AMD EPYC).", "r²SCAN optical spectrum in VASP, 4 runs (99 to 100 atoms): 838 to 1,504 s each on 16 vCPUs (AMD EPYC)."]}